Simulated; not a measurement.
{"formula": "CoTa4S8", "space_group": "P6_3/mmc", "property": "band gap", "method": {"name": "HSE06, without phonons or spin–orbit coupling", "program": "dft", "known_error": "In our tests HSE06 left no gap in two magnets that are measured to have one of about 1 eV or more."}, "notes": ["The calculation keeps the crystal's symmetry, so it could miss a gap that needs orbitals or charges to order, or atoms to pair.", "The remaining notes are on the crystal's structure and ground state.", "Without a U, r²SCAN can turn an insulating sulfide or selenide with moments into a metal, as r²SCAN did GaV₄S₈ in our tests, though most such metals had no gap in HSE06 either.", "r²SCAN can give a metal moments that are too large, or that the real one lacks, and can choose the wrong order."], "structure": {"cell": {"a": 6.661, "c": 12.021}, "sites": [["Co", "2a", 0, 0, 0], ["Ta", "2b", 0, 0, 0.25], ["Ta", "6h", 0.4929, 0.9858, 0.25], ["S", "4f", "1/3", "2/3", 0.1168], ["S", "12k", 0.1673, 0.3346, 0.6218]], "relaxed_in": "r²SCAN", "starting_structure": "a guess, made by putting other elements into another crystal's structure, and relaxing or resizing it with learned potentials"}, "values": {"band_gap_eV": 0.0}, "ground_state": {"method": "r²SCAN", "program": "dft", "energy_above_hull_meV_per_atom": 0, "band_gap_eV": 0.0, "band_gap_with_spin_orbit_eV": 0.0, "magnetic_order": "antiferromagnetic"}, "run_times": {"this_property": ["HSE06 single point with band energies, 2 runs (26 atoms, 48 k-points, bands at 8 k-points, spin-polarised): 2.3 min each on 32 vCPUs (AMD EPYC).", "PBEsol+U single point, 2 runs (26 atoms, 18 k-points, spin-polarised): 15 to 23 s each on 4 vCPUs (AMD EPYC).", "PBEsol+U search for the lowest filling of the orbitals (26 atoms, 18 k-points, spin-polarised, light settings): 2.2 min on 4 vCPUs (AMD EPYC).", "Together these used 2.6 vCPU-hours."]}}